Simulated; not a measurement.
{"formula": "Ag2MgSnS4", "space_group": "P-42m", "property": "dielectric response", "method": {"name": "r²SCAN perturbation theory, at 0 K", "program": "dft"}, "notes": ["In our tests on crystals that have gaps under 1.5 eV and no Pb or Bi, the electronic permittivity was up to 40% off.", "The indices and the reflectance, at normal incidence, hold well below the gap and above the vibrations, and the polarisability is by Clausius and Mossotti's relation. A single permittivity is a mean over directions, and the single index and the reflectance follow from the mean electronic permittivity. The principal indices are listed lowest first, and the birefringence is their spread.", "Tensors have x along a and y in the plane of a and b, and a Born tensor is that of the atom at its site's listed position, with a row for each direction of the field.", "The listed frequencies are harmonic, at Γ and transverse, with each degenerate set given once. Stability away from Γ wasn't calculated.", "The static permittivity is for a cell that keeps its shape, so it leaves out any part from a piezoelectric strain.", "The values leave out spin–orbit coupling.", "The remaining notes are on the crystal's structure and ground state.", "r²SCAN puts Cu's and Ag's filled d levels too high, so such a compound's gap is typically 0.6 to 1.1 eV too narrow, and can close."], "caution": "Some of these results are doubtful; see the notes after them.", "values": {"static_permittivity": 8.46, "electronic_permittivity": 5.96, "ionic_permittivity": 2.5, "refractive_index": 2.44, "principal_refractive_indices": [2.397, 2.397, 2.529], "birefringence": 0.132, "reflectance_below_the_gap": 0.176, "electronic_polarisability_Å3_per_formula_unit": 28.4, "static_permittivity_tensor": [[8.56, 0, 0], [0, 8.56, 0], [0, 0, 8.28]], "electronic_permittivity_tensor": [[5.75, 0, 0], [0, 5.75, 0], [0, 0, 6.4]], "born_charges_e": [{"site": "Ag", "mean": 1.07, "tensor": [[1.21, 0, 0], [0, 0.85, 0], [0, 0, 1.15]]}, {"site": "Mg", "mean": 1.98, "tensor": [[2.28, 0, 0], [0, 2.28, 0], [0, 0, 1.37]]}, {"site": "Sn", "mean": 3.12, "tensor": [[3.06, 0, 0], [0, 3.06, 0], [0, 0, 3.24]]}, {"site": "S", "mean": -1.81, "tensor": [[-1.85, -0.55, 0.17], [-0.55, -1.85, 0.17], [0.44, 0.44, -1.73]]}], "infrared_active_frequencies_cm-1": [48, 50, 95, 137, 178, 197, 314, 325, 328, 343], "permittivity_that_each_adds": [0.0, 0.09, 0.0, 0.17, 0.07, 0.76, 0.0, 0.33, 0.95, 0.12], "other_optical_frequencies_cm-1": [30, 239, 254, 275, 325], "highest_polar_longitudinal_frequency_cm-1": 370}, "structure": {"cell": {"a": 5.65, "c": 5.98}, "sites": [["Ag", "2e", 0.5, 0, 0], ["Mg", "1b", 0.5, 0.5, 0.5], ["Sn", "1c", 0, 0, 0.5], ["S", "4n", 0.2471, 0.2471, 0.2653]], "relaxed_in": "r²SCAN", "starting_structure": "a calculated one, made by putting other elements into a structure from the Materials Project or the Crystallography Open Database and relaxing it with the learned potential PET-OMat"}, "ground_state": {"method": "r²SCAN", "program": "dft", "energy_above_hull_meV_per_atom": 22, "magnetic_order": "none"}, "notes_on_the_results": {"notes": ["The k-mesh may be coarse for the vibrations. It wasn't refined further, since a small error in their forces would change the static permittivity by under 4%.", "The least direct gap is only 0.94 eV in r²SCAN, whose gaps are usually too narrow, so the electronic permittivity and the figures that follow from it may be too large. In our tests r²SCAN's ε∞ was 7% above measurement in GaAs, but 29% in Cu₂O, whose band edge has d states.", "Of the 2.50 that the ions add to the mean permittivity, 0.95 comes from the vibration at 328 cm⁻¹ (kinetic energy 64% S and 27% Mg), 0.76 from that at 197 cm⁻¹ (82% S and 11% Ag) and 0.33 from that at 325 cm⁻¹ (76% S and 24% Sn). The lowest vibration that adds 0.1 or more is at 137 cm⁻¹ (46% Ag, 32% S and 18% Mg), and adds 0.17. The polar vibrations' mean frequency, weighted by what each adds and taken over inverse squares, is 234 cm⁻¹. That leaves out those under 137 cm⁻¹, which together add only 0.10.", "The lowest optical vibration's kinetic energy is 86% Ag and 14% S, and the highest one's 57% Mg and 42% S.", "The remaining notes are on the crystal's structure and ground state.", "Another structure of this formula, one from Alexandria in space group I-4, lies 17 meV per atom below the crystal."], "on_the_method": {"known_error": "In our tests against measurements, in r²SCAN, electronic permittivities over 5, in transition metals' compounds, were typically 16% too high (12 crystals), and static ones under 20 in those compounds were 13% off (10, mostly measured at room temperature)."}}, "run_times": {"this_property": ["r²SCAN DFPT Γ-point phonons, permittivity and Born charges with their ground state (8 atoms, 128 k-points, further k-points of its own for the field's response): 35 s on 16 vCPUs (AMD EPYC)."]}}